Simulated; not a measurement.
{"formula": "PdPt8B5", "space_group": "C2/m", "property": "plasma frequency and Fermi velocity", "method": {"name": "r²SCAN", "program": "The DFT code and BoltzTraP2 26.3.1", "known_error": "In our tests on 28 metals, its plasma frequencies missed the measured ones by 13% in the median and were mostly too high, most of all in the magnets Fe and FeSn, at 1.7 and 2.6 times the measured."}, "notes": ["BoltzTraP2 interpolated the bands from 952 irreducible k-points. The sums over the Fermi surface are at 300 K, without spin–orbit coupling. The plasma frequency is Drude's, unscreened. All electrons are taken to have one mean free path λ, which isn't calculated. Correlations that make electrons heavier are left out."], "structure": {"cell": {"a": 17.364, "b": 3.387, "c": 6.407, "beta": 107.21}, "sites": [["Pd", "2a", 0, 0, 0], ["Pt", "4i", 0.0719, 0, 0.6657], ["Pt", "4i", 0.2562, 0, 0.3345], ["Pt", "4i", 0.3313, 0, 0.0009], ["Pt", "4i", 0.4086, 0, 0.6704], ["B", "2d", 0, 0.5, 0.5], ["B", "4i", 0.1286, 0, 0.1924], ["B", "4i", 0.196, 0, 0.7779]], "relaxed_in": "r²SCAN", "starting_structure": "a calculated one from the Alexandria database"}, "values": {"plasma_frequency_eV": 3.71, "rms_fermi_velocity_1e5_m_per_s": 6.15, "resistivity_times_mean_free_path_1e-16_ohm_m2": 23.7, "lowest_plasma_frequency_eV": 3.27, "highest_plasma_frequency_eV": 4.07, "resistivity_times_mean_free_path_along_best_axis_1e-16_ohm_m2": 21.3, "resistivity_times_mean_free_path_along_worst_axis_1e-16_ohm_m2": 28.2}, "ground_state": {"method": "r²SCAN", "program": "dft", "energy_above_hull_meV_per_atom": 70, "magnetic_order": "none"}, "notes_on_the_results": {"notes": ["The plasma frequency is 4.07 eV at 11° from a, 3.76 along b and 3.27 at 11° from the normal to the ab plane, with a root mean square of 3.71. On their own k-mesh, these sums have 0.18 states per eV and atom at the Fermi level.", "The resistivity times λ is 21.3 × 10⁻¹⁶ Ω m² at 17° from a, 22.7 along b and 28.2 at 17° from the normal to the ab plane, with a harmonic mean of 23.7."]}, "run_times": {"this_property": ["r²SCAN single point with band energies, 5 runs (14 atoms, 288 k-points): from 9 s (bands at 320 k-points) to 44 s (bands at 952 k-points) on 16 vCPUs, summing to 90 s.", "BoltzTraP2, band interpolation and Boltzmann transport, 3 runs (14 atoms, 5 bands): from 10 s (138 irreducible k-points) to 12 s (348 irreducible k-points) on 4 vCPUs (AMD EPYC), summing to 33 s.", "Together these used 26 vCPU-minutes."]}}